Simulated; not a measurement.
{"material": "amorphous SiO₂/largely crystalline HfO₂ with an oxide layer of Tb, at 10.9×10¹⁴ cations/cm²", "family": "thinner and thicker dipole layers between amorphous silica and largely crystalline hafnia", "design": {"dopant": "Tb", "codopant": null, "share": 50, "cations": 12}, "added_cations_1e14_per_cm2": {"Tb": 10.88}, "method": "Learned potentials made this structure. NEP89 quenched the two films, and PET-MAD relaxed them, and then, with every mass set to 25 u, melted the middle of the stack at 5000 K, held it at 3200 K for 4.5 ps, cooled it to 1400 K in 9 ps and then to 100 K, and relaxed it. r²SCAN in our DFT code at 500 eV (PAW, Γ point, dipole correction) then relaxed it for up to 12 steps, towards 0.12 eV/Å. Atoms tagged 0 stayed where the potentials put them, and those tagged 2 moved as one body. The undoped stacks' and crystalline oxides' values were calculated beforehand in our DFT code, with the same PAW files. A threshold shift is the vacuum step of a blank, which is the same stack with a layer of HfO₂, less this stack's. The learned potential is poor for open 4f shells, so it melted Y in place of Tb, and only the DFT relaxation tells the two apart. There Tb is trivalent, with its 4f electrons held in the core, so their levels are left out of the gap. The blank's layer has as many cations as this one. What HSE06 adds to the blank is taken from a blank with eight. No cell was tested for whether bonds still join the silica to the hafnia.", "check_against_measurements": "At this dose the method failed its check. With La, Al and Y, mean shifts from the blank were 0.37 V off, where predicting no shift gives 0.29, though the three came out in the measured order. From the stack with no layer, which wasn't the check's zero, they were 0.20 V off. The measured values were interpolated or scaled from other doses, and the other elements and quantities are unchecked at this one. No measured shift was compared for Tb.", "limits": "There is no silicon channel, gate metal or fixed charge, and the layer was put at the interface by hand. The potentials have no explicit long-range electrostatics. PET-MAD's energies favour large dipoles more than r²SCAN's do, so it probably exaggerates differences between layers. The slab's free faces can set its gap. The melt's height is fixed by an assumed volume for each oxide, which the added thickness mostly repeats.", "note": "This is one small glass. Its step scatters from glass to glass by 0.6 to 1.2 V, depending on the layer, so only the mean of many is a prediction. A state's shares are as our DFT code divides it among the atoms, and another division would give other shares.", "caution": "Some of these results are doubtful; see the notes after them.", "zero_of_the_shifts": "The blank only adds HfO₂ to HfO₂, which should shift nothing, yet its vacuum step lies 0.41 ± 0.05 V from that of the stack with no layer, for an unknown cause. So the zero of these shifts is unsure by about that much, and those from the blank were mostly more negative than the measured ones.", "threshold_shift_of_all_cells_V": {"mean": -0.633, "standard_error": 0.089, "cells": 128, "mean_from_the_stack_with_no_layer": -0.223}, "r2SCAN": {"vacuum_step_hafnia_less_silica_eV": -0.557, "slab_gap_eV": 4.064, "highest_filled_state_shares": {"O": 0.94, "Si": 0.0, "Hf": 0.03, "Tb": 0.03}, "lowest_empty_state_shares": {"O": 0.58, "Si": 0.05, "Hf": 0.22, "Tb": 0.15}, "threshold_shift_V": -1.099, "largest_force_left_eV_per_angstrom": 0.119, "dopants": {"Tb": {"effective_coordination_number": 5.67, "oxygen_bond_angstrom": 2.301, "share_of_its_oxygens_on_Si": 0.42, "share_of_its_oxygens_on_Hf": 0.45}}, "Si_O_Si_bridges": 42, "oxygens_on_one_Si": 12, "O_O_bonds": 0}, "structure_from_the_learned_potentials": {"cell_angstrom": [10.5, 10.5, 31.0], "elements": "O Si O O Si O O O O O O O Si Si O O Si Si O O Si O O O O O O Si Si O Si Si O Si Si Si O Si O O O Si Si O O O O O Si Si O O Si Si O O O O O O Si O O O O Si O O O O Si O O O O Hf O O Hf O O O O O O O Hf O O O O O O Hf O O O O Hf O O O Hf Hf O O Hf Hf O O O O O O O O Hf O Hf O Hf Hf O Hf O Hf O Hf O Hf Hf O Hf O O Hf O Hf Hf O O Hf O Hf O O O Tb O O O O Tb O O Tb O Tb Tb Tb Tb Tb O O O O Tb O O Tb O O Tb Tb", "tags": "111010100010011100000100100111111011000101011111000100100001010010110010122222112211112221212122112212111122211111121222122221212111212122211211111111111111111111111111111111", "positions_angstrom": [[3.998, 4.472, 10.651], [3.049, 9.687, 12.163], [10.325, 1.674, 10.573], [10.174, 3.996, 5.489], [4.668, 1.605, 13.032], [6.128, 1.006, 5.967], [6.121, 0.978, 13.326], [4.032, 7.667, 8.59], [0.287, 7.834, 7.805], [8.171, 8.088, 8.154], [1.585, 1.922, 15.513], [9.475, 1.37, 5.88], [5.433, 10.312, 6.861], [3.768, 3.262, 9.545], [9.912, 8.64, 10.165], [1.435, 9.641, 11.804], [9.619, 8.668, 8.554], [2.504, 10.096, 7.123], [2.319, 4.42, 5.867], [2.261, 8.677, 6.321], [0.765, 8.012, 6.26], [6.99, 6.951, 10.286], [1.303, 0.606, 6.75], [10.314, 9.224, 5.65], [8.262, 5.905, 12.476], [5.412, 8.695, 6.544], [7.575, 3.194, 5.791], [2.579, 5.447, 14.577], [3.053, 2.54, 15.537], [4.926, 2.081, 9.803], [7.017, 6.69, 11.909], [8.861, 1.742, 11.289], [10.46, 4.194, 10.022], [4.936, 7.294, 7.286], [4.475, 4.673, 12.156], [0.896, 2.93, 10.642], [6.409, 2.52, 8.093], [6.594, 1.3, 9.154], [6.242, 6.45, 7.733], [2.265, 2.628, 9.811], [8.523, 5.543, 8.713], [0.692, 8.293, 11.144], [10.264, 0.127, 6.534], [7.737, 1.078, 10.217], [1.005, 5.729, 14.386], [3.618, 0.718, 12.201], [5.666, 5.778, 12.337], [7.902, 1.396, 15.508], [9.132, 2.937, 6.197], [0.816, 5.0, 6.121], [6.099, 10.469, 8.344], [1.828, 7.659, 10.143], [6.217, 2.586, 6.468], [9.75, 4.507, 8.586], [3.142, 6.729, 15.425], [9.269, 3.171, 7.801], [0.504, 5.069, 7.719], [4.152, 6.164, 6.41], [0.719, 6.55, 5.557], [3.86, 9.017, 10.904], [3.755, 4.588, 6.64], [3.376, 5.346, 13.152], [2.544, 9.824, 8.715], [3.454, 4.271, 8.204], [0.326, 7.37, 12.405], [7.463, 6.754, 8.726], [4.974, 3.176, 12.637], [8.362, 3.213, 11.67], [3.888, 0.28, 6.72], [4.923, 3.544, 6.142], [3.078, 8.524, 9.56], [9.679, 10.195, 7.997], [6.133, 9.331, 15.315], [2.686, 2.384, 23.491], [10.461, 2.375, 23.686], [4.09, 7.625, 23.981], [2.719, 0.626, 25.442], [7.97, 0.627, 25.442], [10.447, 4.102, 19.931], [6.86, 0.771, 20.811], [10.454, 5.872, 23.69], [7.964, 4.126, 25.457], [10.187, 1.184, 17.109], [9.2, 4.102, 21.803], [5.123, 4.574, 18.159], [1.72, 7.551, 20.316], [9.337, 4.122, 23.981], [2.714, 4.124, 25.452], [0.28, 0.62, 25.501], [1.622, 9.978, 18.481], [2.678, 5.869, 23.494], [6.74, 3.823, 21.076], [7.928, 5.87, 23.496], [7.918, 5.759, 21.275], [7.937, 2.386, 23.496], [10.461, 9.37, 23.682], [1.922, 0.71, 21.49], [3.95, 7.427, 21.915], [1.428, 2.374, 25.074], [7.967, 7.623, 25.447], [8.72, 7.594, 21.781], [5.526, 7.63, 25.511], [4.866, 7.88, 20.166], [8.317, 1.87, 17.685], [4.171, 2.282, 20.104], [5.969, 3.382, 15.316], [4.09, 4.126, 23.981], [6.679, 2.378, 25.078], [5.207, 9.374, 23.689], [0.881, 5.103, 18.404], [9.172, 0.658, 21.907], [1.297, 4.373, 21.402], [9.038, 5.587, 19.624], [3.845, 4.206, 21.846], [3.672, 2.104, 16.955], [0.276, 7.623, 25.506], [5.054, 4.341, 20.101], [5.53, 0.626, 25.504], [9.342, 7.621, 23.978], [5.523, 4.126, 25.51], [8.31, 9.474, 21.089], [4.096, 0.628, 23.977], [2.715, 7.623, 25.449], [6.674, 5.875, 25.081], [5.212, 2.379, 23.688], [8.057, 2.304, 21.349], [5.204, 5.878, 23.695], [1.658, 9.578, 20.396], [2.685, 9.373, 23.493], [2.49, 6.054, 21.435], [6.358, 4.676, 16.689], [8.519, 7.709, 17.552], [1.427, 9.37, 25.073], [6.115, 6.194, 20.51], [7.937, 9.373, 23.494], [2.484, 2.573, 21.282], [0.273, 4.122, 25.508], [9.347, 0.622, 23.976], [6.677, 9.375, 25.075], [6.611, 8.874, 19.945], [1.332, 2.596, 19.603], [1.423, 5.87, 25.078], [4.502, 7.643, 18.242], [5.327, 0.642, 19.479], [3.922, 9.759, 20.258], [3.972, 1.688, 14.509], [9.886, 9.572, 14.81], [5.643, 1.099, 16.13], [7.981, 10.401, 17.912], [9.044, 2.566, 19.548], [6.361, 2.039, 18.137], [8.238, 4.136, 17.146], [6.513, 8.518, 17.433], [1.151, 3.39, 12.144], [10.001, 9.436, 20.017], [10.107, 1.451, 14.791], [5.123, 10.264, 17.749], [9.938, 9.374, 17.685], [1.726, 1.5, 17.827], [9.61, 5.935, 17.402], [2.538, 6.67, 17.892], [1.029, 8.06, 14.503], [3.205, 8.862, 13.563], [2.997, 4.136, 15.41], [3.538, 5.757, 19.799], [0.745, 7.573, 16.781], [7.43, 2.94, 13.7], [6.19, 6.514, 15.939], [6.746, 8.059, 12.804], [10.134, 4.87, 12.701], [9.434, 3.464, 14.255], [8.847, 0.904, 12.711], [5.081, 7.614, 14.37], [7.748, 9.816, 13.862]]}, "structure_after_r2SCAN": {"cell_angstrom": [10.5, 10.5, 31.0], "elements": "O Si O O Si O O O O O O O Si Si O O Si Si O O Si O O O O O O Si Si O Si Si O Si Si Si O Si O O O Si Si O O O O O Si Si O O Si Si O O O O O O Si O O O O Si O O O O Si O O O O Hf O O Hf O O O O O O O Hf O O O O O O Hf O O O O Hf O O O Hf Hf O O Hf Hf O O O O O O O O Hf O Hf O Hf Hf O Hf O Hf O Hf O Hf Hf O Hf O O Hf O Hf Hf O O Hf O Hf O O O Tb O O O O Tb O O Tb O Tb Tb Tb Tb Tb O O O O Tb O O Tb O O Tb Tb", "tags": "111010100010011100000100100111111011000101011111000100100001010010110010122222112211112221212122112212111122211111121222122221212111212122211211111111111111111111111111111111", "positions_angstrom": [[4.06, 4.571, 10.507], [2.993, 9.778, 12.08], [10.371, 1.641, 10.36], [10.174, 3.996, 5.489], [4.645, 1.687, 12.793], [6.128, 1.006, 5.967], [6.116, 1.082, 12.986], [4.032, 7.667, 8.59], [0.287, 7.834, 7.805], [8.171, 8.088, 8.154], [1.599, 1.948, 15.25], [9.475, 1.37, 5.88], [5.433, 10.312, 6.861], [3.811, 3.277, 9.523], [9.877, 8.648, 10.151], [1.38, 9.649, 11.73], [9.619, 8.668, 8.554], [2.504, 10.096, 7.123], [2.319, 4.42, 5.867], [2.261, 8.677, 6.321], [0.765, 8.012, 6.26], [6.984, 6.901, 10.279], [1.303, 0.606, 6.75], [10.314, 9.224, 5.65], [8.016, 5.641, 12.499], [5.412, 8.695, 6.544], [7.575, 3.194, 5.791], [2.461, 5.472, 14.381], [3.056, 2.584, 15.299], [4.97, 2.087, 9.825], [6.951, 6.653, 11.896], [8.924, 1.72, 11.113], [10.514, 4.208, 10.007], [4.936, 7.294, 7.286], [4.368, 4.775, 12.048], [0.918, 2.885, 10.59], [6.409, 2.52, 8.093], [6.594, 1.3, 9.154], [6.242, 6.45, 7.733], [2.327, 2.638, 9.824], [8.523, 5.543, 8.713], [0.667, 8.291, 11.084], [10.264, 0.127, 6.534], [7.795, 1.0, 10.116], [0.878, 5.726, 14.286], [3.537, 0.808, 12.008], [5.469, 5.958, 12.324], [7.843, 1.482, 15.174], [9.132, 2.937, 6.197], [0.816, 5.0, 6.121], [6.099, 10.469, 8.344], [1.81, 7.646, 10.106], [6.217, 2.586, 6.468], [9.75, 4.507, 8.586], [3.055, 6.776, 15.159], [9.269, 3.171, 7.801], [0.504, 5.069, 7.719], [4.152, 6.164, 6.41], [0.719, 6.55, 5.557], [3.831, 9.006, 10.898], [3.755, 4.588, 6.64], [3.116, 5.361, 12.888], [2.544, 9.824, 8.715], [3.454, 4.271, 8.204], [0.235, 7.346, 12.301], [7.463, 6.754, 8.726], [4.894, 3.292, 12.497], [8.412, 3.199, 11.418], [3.888, 0.28, 6.72], [4.923, 3.544, 6.142], [3.068, 8.515, 9.546], [9.679, 10.195, 7.997], [6.05, 9.43, 15.058], [2.53, 2.359, 23.124], [10.304, 2.351, 23.318], [3.934, 7.6, 23.614], [2.562, 0.602, 25.075], [7.813, 0.603, 25.075], [10.304, 4.104, 19.602], [6.716, 0.728, 20.515], [10.298, 5.847, 23.323], [7.808, 4.102, 25.089], [10.123, 1.303, 16.82], [9.055, 4.085, 21.445], [4.972, 4.567, 17.816], [1.616, 7.536, 19.925], [9.18, 4.098, 23.614], [2.558, 4.099, 25.084], [0.123, 0.596, 25.133], [1.528, 9.941, 18.119], [2.521, 5.845, 23.126], [6.606, 3.798, 20.714], [7.771, 5.845, 23.128], [7.782, 5.734, 20.909], [7.78, 2.361, 23.128], [10.304, 9.346, 23.315], [1.806, 0.695, 21.1], [3.804, 7.406, 21.56], [1.271, 2.35, 24.706], [7.81, 7.598, 25.079], [8.602, 7.565, 21.418], [5.369, 7.605, 25.144], [4.757, 7.874, 19.838], [8.231, 1.934, 17.353], [4.001, 2.267, 19.763], [5.88, 3.477, 15.054], [3.934, 4.102, 23.613], [6.522, 2.353, 24.711], [5.05, 9.35, 23.322], [0.767, 5.1, 18.085], [9.045, 0.644, 21.545], [1.14, 4.379, 21.071], [8.886, 5.57, 19.251], [3.696, 4.194, 21.485], [3.66, 2.157, 16.717], [0.119, 7.599, 25.138], [4.919, 4.317, 19.754], [5.374, 0.602, 25.136], [9.186, 7.596, 23.611], [5.366, 4.102, 25.142], [8.192, 9.448, 20.748], [3.939, 0.604, 23.61], [2.558, 7.598, 25.081], [6.518, 5.851, 24.714], [5.055, 2.354, 23.321], [7.914, 2.274, 20.992], [5.047, 5.853, 23.327], [1.506, 9.555, 20.029], [2.528, 9.349, 23.125], [2.355, 6.034, 21.075], [6.26, 4.753, 16.416], [8.451, 7.716, 17.229], [1.27, 9.346, 24.706], [5.982, 6.166, 20.16], [7.78, 9.349, 23.126], [2.324, 2.57, 20.945], [0.116, 4.097, 25.14], [9.19, 0.598, 23.608], [6.52, 9.35, 24.708], [6.515, 8.848, 19.595], [1.176, 2.613, 19.278], [1.266, 5.846, 24.71], [4.41, 7.646, 17.926], [5.176, 0.653, 19.189], [3.808, 9.739, 19.943], [3.977, 1.719, 14.281], [9.851, 9.63, 14.709], [5.601, 1.113, 15.897], [7.85, 10.438, 17.441], [8.926, 2.556, 19.221], [6.287, 2.046, 17.912], [8.122, 4.12, 16.83], [6.433, 8.539, 17.158], [1.062, 3.232, 12.138], [9.884, 9.44, 19.668], [10.111, 1.566, 14.513], [4.978, 10.28, 17.468], [9.841, 9.413, 17.272], [1.696, 1.496, 17.549], [9.53, 5.925, 17.025], [2.436, 6.668, 17.603], [1.008, 8.114, 14.36], [3.139, 9.017, 13.503], [2.963, 4.183, 15.189], [3.417, 5.729, 19.456], [0.656, 7.595, 16.498], [7.383, 3.099, 13.456], [6.111, 6.599, 15.685], [6.839, 8.063, 12.713], [10.112, 4.9, 12.52], [9.386, 3.578, 14.084], [8.945, 0.921, 12.532], [5.011, 7.711, 14.146], [7.756, 9.911, 13.722]]}, "notes_on_the_results": {"known_limit": "Where our DFT code holds a lanthanide's 4f shell in the core, it uses pslibrary's PAW files with an added f projector. That projector was set by agreement with VASP, so a repeat in VASP isn't wholly independent. "}, "run_times": ["melt and quench of 2 cells with the learned potential PET-MAD, 64 runs (174 atoms): 2,714 to 5,619 s each on 4 vCPUs (AMD EPYC, Intel Xeon).", "r²SCAN relaxation in our DFT code, 128 runs (174 atoms): 144 to 793 s each on 16 vCPUs (AMD EPYC, Intel Xeon).", "HSE06 single point in our DFT code, 4 runs (174 atoms): 538 to 1,112 s each on 16 vCPUs (AMD EPYC, Intel Xeon)."]}